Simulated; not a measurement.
{"property": "core-level binding energies and their shifts (XPS)", "surface": "Ru(0001), with a quarter layer of O in hcp hollows (2×2)", "species": "SiCl2 (silicon dichloride), adsorbed whole. Its Si is bonded to 1 O and 1 Ru of the surface; 1 of its Cl is bonded to 1 Ru of the surface. Within the slab 1 Ru–O bond opened.", "structure_from": "r²SCAN+rVV10 in our DFT code relaxed it, after a search with a learned potential. It's the lowest structure found in which the adsorbate stays whole, and its reactions, which may lead lower, weren't searched for. In that functional it lies at -3.70 eV from the clean slab and the free adsorbate.", "series": ["Core levels after adsorption of SiCl2 on the metals, nitrides and oxides that meet in selective deposition, changing the surface", "Core levels after adsorption of SiCl2 on Ru(0001), changing how the surface is ended"], "slab": "The slab was cut from the bulk crystal, with 4 atomic layers. The lowest 2 are held at the bulk's places. Here its cell has 64 Ru, 4 O, Si and 2 Cl in all, on 1.01 nm², which makes 0.99 of the added species per nm².", "definition": "A binding energy is the energy that takes one electron out of that atom's core shell, with the other electrons relaxed and the nuclei held, as in the main line of an X-ray photoelectron spectrum (XPS). It counts from the Fermi level. For a shift from a gas, the clean face's work function is added. A shift is this line less the other, so that a positive one is a higher binding energy. Its initial-state part is the change in the depth of the shell's Kohn–Sham level without a hole, and its final-state part is the rest, which is negative where the hole is better screened. Satellites, multiplets and vibrations are left out.", "method": "Plane-wave PAW DFT in VASP 6.6.1, in r²SCAN, RPBE and PBEsol, all on that one structure, with a cutoff of 450 eV, real-space projectors, Gaussian smearing of 0.15 eV, a shifted 3×3 mesh, and the Coulomb kernel cut off across the vacuum. The PAW files are Ru, O, Si_GW and Cl_GW. Each energy is the difference of two self-consistent total energies, with and without the hole (ΔSCF). The hole is spherical and has no spin, and the rest of the core is frozen. The runs have no spin. The electron goes to the Fermi level. Our own classical correction, for a charge and its mirror image with the calculated dipole, takes out the repulsion of the hole's periodic images. Charges are Bader's, from critic2, and count the hole's own. They're only a rough guide to a shift, since a hole makes its atom's basin swell, and the border between two atoms of one element moves easily. So a species' gain of Bader electrons overstates what the hole draws from the slab, most of all where its atom is bonded to the surface. A bond here is a distance within about 0.4 Å of the sum of two covalent radii.", "scale": "The calculation gives only differences, so each functional is made to match one measured line of each element, which no shift depends on: Si 2p3/2 at 107.1 eV in SiH4 gas (our estimate from the 107.3 eV that Ozaki et al., 2016 give for Si 2p, which we take for the doublet's centre); Cl 2p3/2 at 207.39 eV in HCl gas (as given by Beach, 1985); Ru 3d5/2 at 280 eV from the Fermi level in ruthenium (as given by the X-Ray Data Booklet); O 1s at 539.9 eV in H2O gas (as given by Ozaki et al., 2016).", "known_errors": "Our lab check was on faces of metals, clean and with atoms or small molecules. r²SCAN missed 19 measured shifts of the substrate's own top atoms by 0.07 eV on average, or 20% of their mean size (RPBE by 0.06 eV and PBEsol by 0.06 eV), and by 0.1 at most, and had the right sign in 15 of the 15 of 0.2 eV or more. It missed 34 binding energies by 0.20 eV on average, or 0.05% (RPBE by 0.26 eV and PBEsol by 0.27 eV), and by 0.7 at most. In a change of those from one species or surface to another it missed by 0.29 eV, or 23% of the changes' mean size. That met our own marks. It had no case like this one, with such a species on this sort of substrate, so these values' errors may be larger. On the molecules by which we chose the PAW files, r²SCAN's shifts differed on average from those of all-electron PySCF, whose whole core relaxes, by 0.18 eV for Si (7%; 6 molecules; 0.11 eV in the final-state part alone), 0.09 eV for Cl (3%; 7 molecules; 0.03 eV in the final-state part alone), 0.34 eV for Ru (5%; 3 molecules; 0.07 eV in the final-state part alone) and 0.03 eV for O (2%; 8 molecules; 0.05 eV in the final-state part alone). In tests on Al, Cu or Ru, a line moved by 0.02 eV on average and 0.07 at most with the holes twice as far apart, at the same coverage (6 holes, in PBEsol); by 0.01 eV on average and 0.02 at most with a finer k-mesh (6 holes, in PBEsol); by 0.04 eV on average and 0.14 at most with a cutoff of 600 eV and exact projectors (6 holes, in r²SCAN). At the top of a tall species the holes' distance moved one by 0.11 eV. No thicker slab of a metal was tested. No shift of a surface species from a free molecule was checked against measurements, and such a one also has the error of the face's vacuum level. The lines are for this coverage, and include the field of the species in the other cells. In three PBEsol tests outside metals, a quarter of the coverage moved a line by 0.14 to 0.37 eV, or 14 to 27% of the species' change to the vacuum level. A line also depends on its structure: bonds 0.02 Å shorter moved one molecule's Hf 4f by 0.22 eV.", "substrate": {"about": "Its own lines are of a hole in a supercell of 96 atoms of the bulk crystal, at the slab's calculated lattice. The scales' crystals have lattices of their own, so even a pure metal's line can differ a little from the one that sets its scale.", "binding_energy_eV": {"Ru 3d5/2": {"r²SCAN": 279.99, "RPBE": 280.0, "PBEsol": 279.99}}, "clean_face's_work_function_eV": {"r²SCAN": 5.21, "RPBE": 5.02, "PBEsol": 5.3}, "work_function_with_the_species_in_r²SCAN_eV": 5.43}, "lines": [{"line": "Si 2p3/2", "atom": "Si1", "which_is": "Si in SiCl2, bonded to 2 Cl, and to O and Ru of the surface", "atoms_like_it_with_itself": 1, "bond_lengths_ang": {"Cl": [2.04, 2.22], "surface O": [1.65], "surface Ru": [2.32]}, "height_over_the_clean_face's_outermost_heavy_atom_ang": 0.9, "binding_energy_eV": {"r²SCAN": 100.83, "RPBE": 100.79, "PBEsol": 100.81}, "shifts": [{"from": "free SiCl2's Si bonded to 2 Cl", "eV": {"r²SCAN": -3.19, "RPBE": -3.26, "PBEsol": -3.12}, "initial-state_part_in_r²SCAN_eV": 0.03, "final-state_part_in_r²SCAN_eV": -3.22}], "in_r²SCAN": {"bader_charge_without_and_with_the_hole_e": [2.26, 1.64], "species'_gain_of_bader_electrons_with_the_hole": 1.18, "correction_for_the_hole's_images_already_included_eV": -0.01}}, {"line": "Cl 2p3/2", "atom": "Cl2", "which_is": "Cl in SiCl2, bonded to Si, and to Ru of the surface", "atoms_like_it_with_itself": 1, "bond_lengths_ang": {"Si": [2.22], "surface Ru": [2.55]}, "height_over_the_clean_face's_outermost_heavy_atom_ang": 1.3, "binding_energy_eV": {"r²SCAN": 198.77, "RPBE": 198.8, "PBEsol": 198.8}, "shifts": [{"from": "free SiCl2's Cl bonded to Si", "eV": {"r²SCAN": -2.15, "RPBE": -2.23, "PBEsol": -2.04}, "initial-state_part_in_r²SCAN_eV": 0.55, "final-state_part_in_r²SCAN_eV": -2.7}], "in_r²SCAN": {"bader_charge_without_and_with_the_hole_e": [-0.65, -0.06], "species'_gain_of_bader_electrons_with_the_hole": 0.62, "correction_for_the_hole's_images_already_included_eV": -0.03}}, {"line": "Cl 2p3/2", "atom": "Cl3", "which_is": "Cl in SiCl2, bonded to Si", "atoms_like_it_with_itself": 1, "bond_lengths_ang": {"Si": [2.04]}, "height_over_the_clean_face's_outermost_heavy_atom_ang": 2.6, "binding_energy_eV": {"r²SCAN": 198.98, "RPBE": 199.0, "PBEsol": 198.95}, "shifts": [{"from": "free SiCl2's Cl bonded to Si", "eV": {"r²SCAN": -1.94, "RPBE": -2.03, "PBEsol": -1.89}, "initial-state_part_in_r²SCAN_eV": -0.03, "final-state_part_in_r²SCAN_eV": -1.91}], "in_r²SCAN": {"bader_charge_without_and_with_the_hole_e": [-0.74, -0.04], "species'_gain_of_bader_electrons_with_the_hole": 0.65, "correction_for_the_hole's_images_already_included_eV": -0.13}}, {"line": "Ru 3d5/2", "atom": "Ru4", "which_is": "surface Ru bonded to 9 Ru, and to Cl of the species", "atoms_like_it_with_itself": 1, "bond_lengths_ang": {"Ru": "2.58 to 2.75", "species Cl": [2.55]}, "height_over_the_clean_face's_outermost_heavy_atom_ang": -1.2, "binding_energy_eV": {"r²SCAN": 279.68, "RPBE": 279.7, "PBEsol": 279.73}, "shifts": [{"from": "the substrate's own line", "eV": {"r²SCAN": -0.31, "RPBE": -0.29, "PBEsol": -0.26}, "initial-state_part_in_r²SCAN_eV": -0.27, "final-state_part_in_r²SCAN_eV": -0.04}], "in_r²SCAN": {"bader_charge_without_and_with_the_hole_e": [0.11, -0.18], "correction_for_the_hole's_images_already_included_eV": 0.0}}, {"line": "O 1s", "atom": "O5", "which_is": "surface O bonded to 2 Ru, and to Si of the species", "atoms_like_it_with_itself": 1, "bond_lengths_ang": {"Ru": [2.14, 2.33], "species Si": [1.65]}, "height_over_the_clean_face's_outermost_heavy_atom_ang": 0.6, "binding_energy_eV": {"r²SCAN": 529.92, "RPBE": 529.97, "PBEsol": 530.15}, "in_r²SCAN": {"bader_charge_without_and_with_the_hole_e": [-1.31, -0.87], "correction_for_the_hole's_images_already_included_eV": -0.01}}, {"line": "Ru 3d5/2", "atom": "Ru6", "which_is": "surface Ru bonded to 9 Ru, and to Si of the species", "atoms_like_it_with_itself": 1, "bond_lengths_ang": {"Ru": "2.55 to 2.84", "species Si": [2.32]}, "height_over_the_clean_face's_outermost_heavy_atom_ang": -1.2, "binding_energy_eV": {"r²SCAN": 279.72, "RPBE": 279.73, "PBEsol": 279.7}, "shifts": [{"from": "the substrate's own line", "eV": {"r²SCAN": -0.27, "RPBE": -0.27, "PBEsol": -0.29}, "initial-state_part_in_r²SCAN_eV": -0.36, "final-state_part_in_r²SCAN_eV": 0.09}], "in_r²SCAN": {"bader_charge_without_and_with_the_hole_e": [-0.33, -0.63], "correction_for_the_hole's_images_already_included_eV": 0.0}}], "agreement_of_the_functionals": {"shifts_whose_sign_they_agree_on": 5, "shifts_whose_sign_they_disagree_on": 0, "their_mean_span": "0.11 eV, or 7% of the shifts' mean size"}, "clean_face's_top_atoms'_binding_energies_in_r²SCAN_eV": ["O bonded to 3 Ru, 0.0 Å deep: 530.12", "Ru bonded to O and 9 Ru, 1.1 Å deep: 280.10", "Ru bonded to 9 Ru, 1.2 Å deep: 279.49", "Ru bonded to 12 Ru, 3.2 Å deep: 280.20"], "structure": {"about": "In Å, with z along the outward normal. The atoms with lines are numbered, and the rest of the species and the slab's nearest atoms follow.", "cell_ang": [[10.788, 0.0, 0.0], [-5.394, 9.343, 0.0], [0.0, 0.0, 21.0]], "atoms": ["Si1 0.00 0.00 0.00", "Cl2 0.61 -2.08 0.47", "Cl3 -0.86 0.62 1.75", "Ru4 0.46 -2.48 -2.05", "O5 1.38 0.86 -0.28", "Ru6 -0.97 -0.22 -2.10", "Ru 1.88 -0.17 -2.08", "Ru 0.48 2.12 -2.02", "Ru -3.51 -0.25 -2.03", "Ru -0.91 -1.77 -4.14", "Ru -2.26 0.58 -4.16", "Ru 1.83 -1.76 -4.11", "Ru -2.26 -2.46 -2.03", "Ru 0.46 -4.10 -4.08", "Ru 0.46 0.57 -4.15", "Ru -2.21 2.11 -2.10", "Ru 3.17 -2.44 -2.02", "Ru -0.80 -4.91 -1.99", "Ru 1.74 -4.92 -2.00", "Ru 3.15 2.13 -2.11", "O -2.23 -4.09 -0.88", "O 3.18 -4.09 -0.90"]}, "run_times": ["the ground state of a slab in VASP, in PBEsol and then RPBE and then r²SCAN (71 atoms): 1,858 s on 16 vCPUs (AMD EPYC).", "a core hole of a slab in VASP, in PBEsol and then RPBE and then r²SCAN, 6 runs (71 atoms): 1,390 to 2,072 s each on 16 vCPUs (AMD EPYC, Intel Xeon)."]}